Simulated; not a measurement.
{"formula": "Cs2InVI6", "space_group": "C2/m", "property": "orbital make-up of the electronic states", "method": {"name": "r²SCAN+U+rVV10 (U = 1 eV on V), with Löwdin's projections of the states", "program": "our DFT code", "known_error": "In our tests on eleven compounds of Cr to Ni, VASP's U, which acts on other orbitals than our DFT code's, gave the d states 1 to 9 points more of the valence edge, in one made the lowest empty state another band's, and moved the d states' centre up by up to 0.4 eV and the anion's p down by up to 0.6 in the five where those were compared, while another choice of orbitals often changes a share by 10 to 60% of itself."}, "notes": ["Our DFT code projects the states on free atoms' orbitals, made orthogonal by Löwdin's method, and our own script averages over energy, so counts and shares are approximate.", "A shell's centre is the mean energy of the middle 80% of its filled states, over all its element's atoms, and its marks are the means around their 10% and 90% points. Its count includes its share of the bonds, so a formally empty shell has one too.", "Energies are from the valence-band top, and states are counted down to −17 eV. A shell may have gaps between its marks, so its centre is a mean and needn't be a level. Weight in a distant band can pull a mark far out, and the centre too.", "The U lowers the filled states of the shell that it acts on and raises the empty ones, so these figures depend on its size.", "The shares of the highest filled and the lowest empty state are means over any states that are degenerate with them. Those within 0.3 eV can differ, since a flatter band nearby can outweigh that state.", "The rest of the states lies in shells that aren't named, such as most elements' outer s, or in no orbital, as between the atoms. Most metals' empty p shells aren't projected on, so their neighbours' counts and shares take in part of that weight.", "The empty d shell of Cs isn't projected on, so the other atoms' shares take in part of that weight.", "These states are calculated without spin–orbit coupling, which would split Cs 5p, I 5p and In 5p.", "The remaining notes are on the crystal's structure and ground state.", "In our tests on five chlorides and bromides, the gap in r²SCAN with a U was up to 1.5 eV too narrow.", "r²SCAN+U+rVV10 can choose the wrong magnetic order, or give one to a crystal that really has none.", "With a U, an order of the d orbitals can distort a crystal far more than it really does."], "caution": "The crystal's structure or ground state is in some doubt; see the notes after the results.", "values": {"filled_shells": {"Cs 5p": {"electrons_per_atom": 6.0, "centre_eV": -8.33, "lower_mark_eV": -8.4, "upper_mark_eV": -8.3}, "In 5s": {"electrons_per_atom": 1.8, "centre_eV": -3.08, "lower_mark_eV": -6.1, "upper_mark_eV": -0.2}, "In 5p": {"electrons_per_atom": 1.2, "centre_eV": null, "lower_mark_eV": null, "upper_mark_eV": -1.8}, "V 3d": {"electrons_per_atom": 3.6, "centre_eV": -2.21, "lower_mark_eV": -3.6, "upper_mark_eV": -0.8}, "I 5p": {"electrons_per_atom": 5.4, "centre_eV": -2.25, "lower_mark_eV": -3.9, "upper_mark_eV": -1.2}}, "shares_within_0.3_eV_of_the_valence_band_top_percent": {"I 5p": 44, "In 5s": 38, "V 3d": 11, "the rest": 6}, "shares_within_0.3_eV_of_the_conduction_band_bottom_percent": {"V 3d": 83, "I 5p": 13, "In 5s": 1, "In 5p": 1, "the rest": 2}, "shares_of_the_highest_filled_state_percent": {"I 5p": 48, "In 5s": 45, "the rest": 7}, "shares_of_the_lowest_empty_state_percent": {"V 3d": 86, "I 5p": 10, "In 5p": 2, "the rest": 2}}, "structure": {"cell": {"a": 14.558, "b": 8.386, "c": 8.544, "beta": 125.51}, "sites": [["Cs", "4i", 0.2512, 0, 0.7501], ["In", "2a", 0, 0, 0], ["V", "2d", 0, 0.5, 0.5], ["I", "4i", 0.2671, 0, 0.2242], ["I", "8j", 0.0213, 0.2638, 0.2912]], "relaxed_in": "r²SCAN+U+rVV10 (U = 1 eV on V)", "starting_structure": "a calculated one from the Open Quantum Materials Database"}, "ground_state": {"method": "r²SCAN+U+rVV10", "program": "our DFT code", "energy_above_hull_meV_per_atom": 107, "magnetic_order": "antiferromagnetic"}, "notes_on_the_results": {"notes": ["Part of In 5p lies far down, among the s bands, which pull its lower mark down to −12.5 eV, and can pull its centre too, which comes out at −5.28 eV, so neither is given as a value.", "The highest energy at which Cs 5p holds most of the states is −8.25 eV, and the next band begins 2.40 eV above that.", "The remaining notes are on the crystal's structure and ground state.", "The crystal's relaxation began in space group Fm-3m with 10 atoms in the primitive cell, and didn't keep that symmetry.", "The electrons with a U may settle in several states, and this is the lowest that a search found in this cell.", "The ground state's band edges weren't searched for again with spin–orbit coupling, so its gap with that may be too wide."]}, "run_times": {"this_property": ["Our DFT code, r²SCAN+U+rVV10 single point with density of states (20 atoms, 75 k-points, 256-point k-mesh for the density of states, spin-polarised): 9.2 min on 16 vCPUs (Intel Xeon)."]}}